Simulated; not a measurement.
{"formula": "LaFeO3", "space_group": "Pnma", "property": "relaxed structure and ground state", "method": {"name": "r²SCAN+U (U = 2.5 eV on Fe)", "program": "dft", "in_general": "The crystal is relaxed with density functional theory in a plane-wave PAW code, using r²SCAN+U, with spin. That is r²SCAN, a meta-GGA functional, with Dudarev's U of 1.4 eV on Ti, 1 eV on V, 1 eV on Cr, 1.7 eV on Mn, 2.5 eV on Fe, 2.3 eV on Co, 2.4 eV on Ni, 2.7 eV on Mo and 3 eV on W. DFT starts from a learned potential's guess (PET-MAD or PET-OMat) where that lies near the starting structure, and from the starting structure too where the guess goes far. A few collinear magnetic orders are tried wherever a moment survives, and the relaxation keeps the starting symmetry unless such an order, or an order of the orbitals, lowers it. All this is at 0 K, for perfectly ordered crystals, without zero-point energy, spin–orbit coupling or long-range dispersion forces. Each U acts on the metal's d orbitals, made orthogonal to its neighbours' orbitals. Shinagawa et al. fitted the values to oxides' enthalpies and cathodes' voltages (2026, arXiv:2611.35542), and we refitted V's and Fe's to measured enthalpies, since theirs act on other orbitals and are too strong on these. With a U the d electrons can settle in several states. So where a magnetic ion's electrons have a choice of orbitals, or a magnet has little or no gap, the DFT code searches for the lowest state within the cell. Where its orbitals have less symmetry than the crystal, the atoms are free to follow. Bonding puts some charge into orbitals that are formally empty, most often under 0.4 of an electron for each orbital and spin, but up to about 0.75 in those that point at the anions around trivalent or tetravalent Mn or Ni. So a d shell's printed occupations add up to more than its ion's count, by about 0.3 for a divalent ion in an oxide, 1 for a trivalent one, 2 for a tetravalent one, and 2 to 4.5 where it is formally empty.", "caveats": ["The reference energies of O₂, F₂, Cl₂ and each metal with a U, and most values of U, were fitted to measured formation enthalpies, which may have included this crystal's.", "Iron's U was chosen here to suit measured enthalpies, one measured voltage and the measured band gap of Fe₂O₃."]}, "values": {"volume_Å3_per_atom": 12.22, "density_g_per_cm3": 6.6, "formation_energy_eV_per_atom": -2.848, "band_gap_eV": 2.69, "least_direct_gap_eV": 2.69, "magnetic_order": "antiferromagnetic", "net_spin_moment_μB_per_formula_unit": 0.0, "largest_atomic_spin_moment_μB": 3.93}, "structure": {"cell": {"a": 5.588, "b": 7.869, "c": 5.557}, "sites": [["La", "4c", 0.0328, 0.25, 0.4928], ["Fe", "4a", 0, 0, 0], ["O", "4c", 0.4838, 0.25, 0.5769], ["O", "8d", 0.2154, 0.541, 0.716]], "relaxed_in": "r²SCAN+U (U = 2.5 eV on Fe)", "starting_structure": "a measured one from the Crystallography Open Database", "before_relaxation": {"space_group": "Pnma", "cell": {"a": 5.565, "b": 7.852, "c": 5.555}, "sites": [["La", "4c", 0.0289, 0.25, 0.4933], ["Fe", "4a", 0, 0, 0], ["O", "4c", 0.486, 0.25, 0.5741], ["O", "8d", 0.2173, 0.5394, 0.7182]]}}, "measured": ["Measured at 275 K: a = 5.565 Å, b = 7.852 Å and c = 5.555 Å (Dixon et al., Journal of Solid State Chemistry, 2015; COD 1561805). The relaxed volume is 0.7% larger. In the measured cell, the relaxed fractional coordinates put every atom within 0.03 Å of its measured place."], "notes_on_the_results": {"notes": ["Relaxed LaFeO₃: space group Pnma, 20 atoms in the primitive cell, 12.22 Å³ per atom, 6.60 g/cm³", "Neighbours: La has 10 O at 2.41 to 3.18 Å [2 more O at 3.32 Å]. Fe has 6 O (2 at 2.01 and 4 at 2.02 Å) [FeO₆ octahedron]. O1 has 2 Fe at 2.02 Å (155° apart) and 4 La (2 at 2.41 to 2.56 and 2 at 3.10 to 3.18 Å). O2 has 2 Fe at 2.01 and 2.02 Å (156° apart) and 3 La (1 at 2.44, 1 at 2.65 and 1 at 2.80 Å). The shortest La–Fe distance is 3.27 Å, La–La 3.88 Å and Fe–Fe 3.93 Å.", "Formation energy: −2.848 eV per atom, from double hcp La (space group P6_3/mmc), Fe's fitted energy and O₂'s fitted energy.", "Magnetism: antiferromagnetic, with no net moment. Spins are opposed in all of the Fe–Fe pairs at 3.94 Å and in none at 5.57 Å. The spins form alternating (110) layers, 2.3 Å apart. The pairs that O bridges at over 140° are Fe–O–Fe at 3.94 Å (155 to 156°), all opposed. The moments within atomic spheres, whose radii are about 0.4 of each atom's shortest bond and so grow with it, are Fe ±3.93 μB.", "This is the lowest state found from 18 collinear starts. On the structure relaxed from parallel spins, rougher runs with fewer k-points give the states these energies in meV per Fe, by the share of Fe–Fe pairs that are opposed: this order (all at 3.95 Å, none at 5.57 Å and none at 5.59 Å), −232; 5/6 at 3.95 Å, none at 5.57 Å and half at 5.59 Å, −199; 2/3 at 3.95 Å, none at 5.57 Å and all at 5.59 Å, −163; 2/3 at 3.95 Å, none at 5.57 Å and half at 5.59 Å, −162; parallel, 0. With each relaxed and with the full k-points, this state lies 239 meV per Fe below parallel spins. The list leaves out further states, from −161 up.", "Occupations of the d shells' natural orbitals, out of 1 for each spin, with U = 2.5 eV on Fe: Fe, majority 1.00 × 3, 0.99 × 2 and minority 0.28 × 2, 0.10, 0.09 × 2.", "Band gap (r²SCAN+U): 2.69 eV, direct, at the zone-boundary point k = (0, 0.5, 0.5). The conduction bands are as low at Γ, to within 0.01 eV. Here k is in the reciprocal axes of the conventional cell."]}, "run_times": {"this_calculation": ["r²SCAN+U single point, 15 runs: from 10 s (20 atoms, 24 k-points, spin-polarised, light settings) to 1.7 min (40 atoms, 12 k-points, spin-polarised, light settings) on 4 vCPUs, summing to 6.3 min.", "r²SCAN+U single point, 8 runs (spin-polarised): from 5 s (20 atoms, 24 k-points, light settings) to 18 s (20 atoms, 150 k-points) on 16 vCPUs, summing to 87 s.", "r²SCAN+U single point (40 atoms, 12 k-points, spin-polarised, light settings): 3 s on one H100 GPU.", "r²SCAN+U relaxation, 2 runs (20 atoms, 36 k-points, spin-polarised): 15 s (5 steps) and 18 s (7 steps) on 16 vCPUs (AMD EPYC).", "r²SCAN+U single point with band energies, 2 runs (20 atoms, 150 k-points, spin-polarised): 23 s (bands at 46 k-points) and 26 s (bands at 92 k-points) on 16 vCPUs (AMD EPYC).", "Together these used 70 vCPU-minutes and 3 s of an H100."]}}